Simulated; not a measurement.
{"formula": "K3Mn2O8", "space_group": "R-3m", "property": "plasma frequency and Fermi velocity", "method": {"name": "r²SCAN+U (U = 1.7 eV on Mn)", "program": "The DFT code and BoltzTraP2 26.3.1", "known_error": "In our tests on 28 metals, its plasma frequencies missed the measured ones by 13% in the median and were mostly too high, most of all in the magnets Fe and FeSn, at 1.7 and 2.6 times the measured."}, "notes": ["BoltzTraP2 interpolated the bands from 753 irreducible k-points. The sums over the Fermi surface are at 300 K, without spin–orbit coupling, averaged over magnetic domains. The plasma frequency is Drude's, unscreened. All electrons are taken to have one mean free path λ, which isn't calculated. Correlations that make electrons heavier are left out.", "These figures depend on the U, and this method can leave a real Mott insulator metallic.", "These are the figures of the magnetic order that is given, and can change much with that order.", "The remaining notes are on the crystal's structure and ground state.", "r²SCAN+U can choose the wrong magnetic order, or give one to a crystal that really has none."], "caution": "Some of these results are doubtful; see the notes after them.", "structure": {"cell": {"a": 5.724, "c": 21.168}, "sites": [["K", "3a", 0, 0, 0], ["K", "6c", 0, 0, 0.2036], ["Mn", "6c", 0, 0, 0.4077], ["O", "6c", 0, 0, 0.3316], ["O", "18h", 0.1536, 0.8464, 0.5663]], "relaxed_in": "r²SCAN+U (U = 1.7 eV on Mn)", "starting_structure": "a calculated one from the Materials Project"}, "values": {"plasma_frequency_eV": 0.44, "rms_fermi_velocity_1e5_m_per_s": 0.66, "resistivity_times_mean_free_path_1e-16_ohm_m2": 174, "lowest_plasma_frequency_eV": 0.4, "highest_plasma_frequency_eV": 0.52, "resistivity_times_mean_free_path_along_best_axis_1e-16_ohm_m2": 137, "resistivity_times_mean_free_path_along_worst_axis_1e-16_ohm_m2": 201, "spin_polarisation_of_current_percent": 100}, "ground_state": {"method": "r²SCAN+U", "program": "dft", "energy_above_hull_meV_per_atom": 41, "magnetic_order": "ferromagnetic", "kind_of_order_is_decided_in_this_method": false}, "notes_on_the_results": {"notes": ["The plasma frequency is 0.40 eV in the ab plane and 0.52 along c, with a root mean square of 0.44.", "The resistivity times λ is 201 × 10⁻¹⁶ Ω m² in the ab plane and 137 along c, with a harmonic mean of 174.", "The mean plasma frequency is 0.44 eV for the majority spin and 0.00 eV for the minority spin, which add in squares. In these sums the two spins have 0.27 and 0.00 states per eV and atom. With one relaxation time, the current's spin polarisation is 100%, in favour of the majority spin.", "In this method it has few carriers, whose number rests on a slight overlap of the bands, so these figures are only rough.", "The remaining notes are on the crystal's structure and ground state.", "The magnetic order is undecided, since the lowest states are too close to rank with confidence.", "In its magnetic order, a distortion strains the crystal by up to 0.2%, which is averaged out in the structure that is given.", "The crystal comes out as a metal with its U, which suits insulators: a U favours moments, and an order of charges or orbitals that would open a gap can be missed."]}, "run_times": {"this_property": ["r²SCAN+U single point with band energies, 5 runs (13 atoms, 480 k-points, spin-polarised): from 31 s (bands at 114 k-points) to 68 s (bands at 320 k-points) on 16 vCPUs (AMD EPYC), summing to 3.9 min.", "BoltzTraP2, band interpolation and Boltzmann transport, 3 runs (13 atoms, 4 bands): from 3 s (114 irreducible k-points) to 4 s (753 irreducible k-points) on 4 vCPUs (Intel Xeon), summing to 10 s.", "Together these used 63 vCPU-minutes."]}}